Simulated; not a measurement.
{"formula": "LuGaF6", "space_group": "Fm-3m", "property": "electric field gradients and quadrupole couplings", "method": {"name": "r²SCAN", "program": "dft", "known_error": "In our tests on 74 crystals, 83 quadrupole couplings of various elements lay typically 10% from the measured ones, and within 25% four times in five, though small ones can be far off."}, "notes": ["The gradients are for atoms at rest. Vzz is the tensor's principal value of largest size.", "Spin–orbit coupling is left out, which can move the gradients at and beside Lu. In our tests it moved some heavy elements' by next to nothing, and Bi's in Bi₂Se₃ by over half.", "The remaining notes are on the crystal's structure and ground state.", "The gap of a halide in r²SCAN is typically 25 to 35% too narrow, by our tests."], "values": {"sites": {"Lu": {"Vzz_1e21_V_per_m2": 0.0}, "Ga": {"Vzz_1e21_V_per_m2": 0.0}, "F": {"Vzz_1e21_V_per_m2": 10.8, "asymmetry": 0.0, "Vzz_axis": "along ⟨100⟩ (towards a neighbouring Ga)"}}}, "structure": {"cell": {"a": 8.024}, "sites": [["Lu", "4a", 0, 0, 0], ["Ga", "4b", 0.5, 0.5, 0.5], ["F", "24e", 0.2651, 0, 0]], "relaxed_in": "r²SCAN", "starting_structure": "a calculated one from the Alexandria database"}, "ground_state": {"method": "r²SCAN", "program": "dft", "energy_above_hull_meV_per_atom": 32, "magnetic_order": "none"}, "notes_on_the_results": {"notes": ["Among the atoms of F, Vzz lies along 3 different directions.", "By Löwdin's projections, F's p orbital along the axis of Vzz holds 1.78 electrons, and the two across it 1.92 each on average. These counts move charge from anions to cations, so they compare only between sites with like neighbours, and to about 0.03 electron. In our tests an imbalance of under 0.2 electron followed the gradient poorly."]}, "run_times": {"this_property": ["r²SCAN single point with electric field gradients (8 atoms, 7×7×7 k-mesh): 6 s on 4 vCPUs (Intel Xeon).", "r²SCAN single point (8 atoms, 7×7×7 k-mesh): 8 s on 4 vCPUs (Intel Xeon).", "Together these used 56 vCPU-seconds."]}}